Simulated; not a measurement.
{"formula": "ScNi2Al2", "space_group": "P4/nmm", "property": "optical response and colour of a metal", "method": {"name": "r²SCAN", "program": "dft", "known_error": "In our tests on 21 metals, its reflectance near 633 nm missed the measured one by 4 percentage points in the median, but by 19 to 28 in copper, TiN and AuAl₂, and in an earlier test by 38 in VN."}, "notes": ["The spectrum is that of independent particles, without local fields or spin–orbit coupling. The free electrons' damping isn't calculated, but taken as 0.1 eV. The transitions between bands are smeared by 0.1 eV, and their lifetimes, which would smooth peaks and dips, are left out.", "A reflectance is a flat surface's at normal incidence, and the colour is that of its mirror reflection in daylight. They and ε are means over polarisations. The film is free-standing and has that mean ε, and the sunlight is AM1.5G. The sphere is far smaller than the wavelength, and a value for a range is a mean over photon energy. The dip is the lowest clear local minimum from 390 to 750 nm, and its place is only rough.", "The lowest plasmon is taken as the first energy at which ε₁ rises through zero with an ε₂ under 2, or under 5 if that zero is sharp. The strongest peak of energy loss can lie far higher. Over 8 eV ε₁ often grazes zero, so the plasmon can be many eV wide, and another zero could have counted. Its energy hasn't been tested against measurement."], "structure": {"origin_choice": 2, "cell": {"a": 3.799, "c": 10.389}, "sites": [["Sc", "2c", 0.25, 0.25, 0.2605], ["Ni", "2a", 0.75, 0.25, 0], ["Ni", "2c", 0.25, 0.25, 0.643], ["Al", "2b", 0.75, 0.25, 0.5], ["Al", "2c", 0.25, 0.25, 0.867]], "relaxed_in": "r²SCAN", "starting_structure": "a guess, made by putting other elements into a known structure and scaling its cell"}, "values": {"unscreened_plasma_energy_of_free_electrons_eV": 4.41, "least_unscreened_plasma_energy_over_polarisations_eV": 2.75, "polarisation_of_plasmon_and_onset": "across c", "lowest_plasmon_eV": 15.85, "interband_onset_eV": null, "reflectance_percent": {"450 nm": 49, "550 nm": 48, "633 nm": 50, "650 nm": 52}, "permittivity_at_633_nm": {"ε1": -2.4, "ε2": 13}, "dip_in_reflectance": {"wavelength_nm": 550, "reflectance_percent": 48}, "interband_ε2": {"0.5 eV": 100, "0.75 eV": 68, "1 eV": 38, "1.25 eV": 20, "1.5 eV": 15, "2 eV": 13, "3 eV": 12, "5 eV": 7.2}, "plasmonic_quality_−ε1/ε2_at_633_nm": 0.19, "colour_CIELAB": {"L*": 76, "a*": -1, "b*": 0, "C*": 1}, "sunlight_absorbed_by_an_opaque_piece_percent": 37, "daylight_through_a_10_nm_film_percent": 31, "width_of_hyperbolic_range_eV": 0.0, "absorption_of_a_small_sphere_in_water_um2_per_um3": {"400 to 700 nm": 20, "700 to 1350 nm": 5.7}, "mean_interband_ε2_from_800_to_2500_nm": 43}, "ground_state": {"method": "r²SCAN", "program": "dft", "energy_above_hull_meV_per_atom": 138, "magnetic_order": "none"}, "notes_on_the_results": {"notes": ["The free electrons' plasma energy is 4.41 eV (5.0 across c and 2.7 along c). The plasmon is given for light polarised across c, where the crystal conducts best. With the transitions between bands, the lowest plasmon lies at 15.85 eV, where that polarisation's ε₁ rises through zero and ε₂, with the free electrons' part, is 0.61.", "Up to 8 eV, the mean ε₂ of the transitions between bands has a local peak of 15 at 2.4 eV. For light polarised across c, the ε₂ of the transitions between bands is already over 1 at 0.3 eV, the lowest energy that is looked at, so no onset is given. A clear window, in which it stays under 1 just above the plasmon, is looked for only where the plasmon lies under 5 eV.", "At 633 nm, depending on the polarisation, it reflects 52% across c and 47% along c, a contrast of 5 points.", "The absorption of a small sphere of it in water has no strong, clear peak between 0.5 and 5 eV, but rises to 72 μm² per μm³ by 5 eV. The sphere's plasmon needs ε₁ near −3.5 and a small ε₂.", "From 2.05 eV to 2.52 eV, ε₁ is negative for one polarisation and positive for another, and that is the widest of several such stretches. But to count as hyperbolic it has to be larger in size than ε₂ in both, and no such range is 0.05 eV wide. Within that stretch it comes nearest at 2.15 eV, where ε is −2.6 + 14i across c and 2.2 + 12i along c."]}, "run_times": {"this_property": ["r²SCAN single point with independent-particle optics (10 atoms, 384 k-points, 192-point k-mesh for the optics, 132 bands, k·p interpolation between the k-points): 69 s on 4 vCPUs (AMD EPYC)."]}}